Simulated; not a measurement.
{"formula": "Ca6Mg2Ir", "space_group": "Fm-3m", "property": "relaxed structure and formation energy", "method": {"name": "r²SCAN", "program": "our DFT code", "known_error": "On alloys and other crystals with few anions or none in our tests, it missed measured formation enthalpies by 0.05 eV per atom and volumes by 1.5% on average. Its competing phases and elements may have used any of our builds. Put on one zero, their energies agreed within 0.13 meV per atom in nine of ten, but about one magnetic run in fifty ended in another state."}, "notes": ["A learned potential took the relaxation's first steps, and DFT finished it. No distortion of lower symmetry was looked for, except any that an order of spins or orbitals brings, so the crystal may be unstable against one.", "The values with spin–orbit coupling rest on a further run, with no atom moved. All the others leave it out. In our tests on six compounds, our DFT code and VASP differed by 0.01 eV per atom on average in the coupling's effect on the formation energy.", "The hull is built from a list of measured and predicted phases of these elements, in the same method. Most of those were relaxed by a learned potential and then loosely by DFT, which in a few left the potential's cell as it was.", "In our tests the cohesive energies of 22 transition metals missed by 0.4 eV per atom on average, and a compound carries its elements' errors in proportion.", "The states at the Fermi level are averaged over about 0.1 eV.", "The formation energy is relative to fcc Ca, hcp Mg and fcc Ir.", "Our list of phases has no other structure of this formula, so none was compared."], "values": {"formation_energy_eV_per_atom": -0.122, "energy_above_hull_meV_per_atom": 79, "cohesive_energy_eV_per_atom": 2.68, "band_gap_eV": 0.0, "states_at_fermi_level_per_eV_per_atom": 0.62, "unenhanced_sommerfeld_coefficient_mJ_per_K2_per_mol_of_atoms": 1.46, "density_g_per_cm3": 2.52, "volume_Å3_per_atom": 35.18, "magnetic_order": "none", "formation_energy_with_spin_orbit_eV_per_atom": -0.107, "band_gap_with_spin_orbit_eV": 0.0, "states_at_fermi_level_with_spin_orbit_per_eV_per_atom": 0.63, "dimensions_of_bonding": 3, "is_polar": false, "nearest_neighbours_Å": {"Ca–Ir": 2.7, "Ca–Mg": 3.83}, "neighbours": {"Ca": "1 Ir at 2.70 Å, 8 Ca (4 at 3.82 and 4 at 3.83 Å) and 4 Mg at 3.83 Å", "Mg": "12 Ca at 3.83 Å [cuboctahedron]", "Ir": "6 Ca at 2.70 Å [octahedron]"}, "lowest_mixture_of_other_formulas": [{"formula": "Ca5Ir", "space_group": "Pnma", "share_of_atoms": 0.667, "formation_energy_eV_per_atom": -0.237, "structure_is_from": "the Materials Project"}, {"formula": "CaMg2", "space_group": "P6_3/mmc", "share_of_atoms": 0.333, "formation_energy_eV_per_atom": -0.131, "structure_is_from": "the Materials Project"}], "energy_above_that_mixture_meV_per_atom": 79}, "structure": {"cell": {"a": 10.82}, "sites": [["Ca", "24e", 0.2497, 0, 0], ["Mg", "8c", 0.25, 0.25, 0.25], ["Ir", "4a", 0, 0, 0]], "relaxed_in": "r²SCAN", "before_relaxation": {"source": "a calculated one from the Alexandria database", "space_group": "Fm-3m", "cell": {"a": 10.809}, "sites": [["Ca", "24e", 0.2513, 0, 0], ["Mg", "8c", 0.25, 0.25, 0.25], ["Ir", "4a", 0, 0, 0]]}}, "notes_on_the_results": {"notes": ["No moments survive from a start with parallel spins."]}, "run_times": {"relaxation_and_ground_state": ["The learned potential PET-MAD, first guess at the structure, which DFT may not use (9 atoms): 14 s on 4 vCPUs (AMD EPYC).", "Our DFT code, r²SCAN single point, 3 runs (9 atoms): from 6 s (5×5×5 k-mesh, light settings) to 11 s (5×5×5 k-mesh, spin-polarised, light settings) on 4 vCPUs, summing to 26 s.", "Our DFT code, r²SCAN relaxation (9 atoms, 5×5×5 k-mesh, 5 steps): 13 s on 4 vCPUs (AMD EPYC).", "Our DFT code, r²SCAN relaxation (9 atoms, 7×7×7 k-mesh, 2 steps): 6 s on 16 vCPUs (AMD EPYC).", "Our DFT code, r²SCAN single point with band energies (9 atoms, 5×5×5 k-mesh, bands at 47 k-points): 14 s on 4 vCPUs (AMD EPYC).", "Our DFT code, r²SCAN single point with density of states (9 atoms, 4×4×4 k-mesh, 8×8×8 k-mesh for the density of states): 10 s on 4 vCPUs (Intel Xeon).", "Our DFT code, r²SCAN+SOC single point with density of states (9 atoms, 4×4×4 k-mesh, 8×8×8 k-mesh for the density of states): 17 s on 16 vCPUs (AMD EPYC).", "Together these used 11 vCPU-minutes."]}}